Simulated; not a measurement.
{"formula": "BaTb2S4", "space_group": "Pnma", "property": "self-trapping of a carrier as a small polaron", "of": {"carrier": "electron"}, "method": {"name": "r²SCAN+rVV10 supercell at one k-point, searched from several distortions in PBEsol, with the carrier's self-interaction avoided by taking its energy from an orbital of the distorted, neutral cell and its forces from a run with a twentieth of it", "program": "VASP 6.6.1, with our DFT code for the permittivities", "known_error": "In 34 cases in oxides and halides, of which only three were free holes, it agreed with measurement on whether a carrier traps itself."}, "notes": ["A starting distortion around a single atom was calculated for Tb and Ba, and for no other element. The 4f shell of Tb is frozen, so the electron can't go into it here. If it does in the real crystal, it is trapped more deeply.", "Only a few of the crystal's bonds and sites were distorted, so a trap elsewhere isn't ruled out.", "The remaining notes are on the crystal's structure and ground state.", "Tb is calculated as trivalent, with its 4f electrons held in the core, so their moment and levels are left out. Its PAW file is pslibrary's, regenerated with an added f projector that was set by agreement with VASP.", "The gap in r²SCAN+rVV10 is usually too narrow, but the 4f levels that are left out, above all Pr's and Tb's, can really lie inside a wide gap, and make the real one narrower still."], "structure": {"cell": {"a": 12.22, "b": 4.044, "c": 14.525}, "sites": [["Ba", "4c", 0.2432, 0.25, 0.1614], ["Tb", "4c", 0.0697, 0.25, 0.392], ["Tb", "4c", 0.0781, 0.25, 0.8979], ["S", "4c", 0.0808, 0.25, 0.5781], ["S", "4c", 0.2916, 0.25, 0.8345], ["S", "4c", 0.3737, 0.25, 0.5229], ["S", "4c", 0.4791, 0.25, 0.2827]], "relaxed_in": "r²SCAN+rVV10", "starting_structure": "a calculated one from the Materials Project"}, "values": {"trapping_energy_eV": 0.0}, "ground_state": {"method": "r²SCAN+rVV10", "program": "our DFT code", "energy_above_hull_meV_per_atom": 0, "magnetic_order_without_4f_moments": "none"}, "notes_on_the_results": {"notes": ["The supercell has 84 atoms, and its images lie 12.1 Å apart. In that cell, at one mean-value k-point, away from Γ, VASP relaxed four starting distortions with PBEsol, in which none bound the electron, and then the likeliest of them with r²SCAN+rVV10. In r²SCAN+rVV10, at that k-point, the undistorted cell's lowest empty orbital is 65% on Tb, 26% on Ba and 8% on S, counting only what lies within spheres about the atoms, which would miss much of it if it is s-like.", "No self-trapped electron was found. From the likeliest starting structure it spread too far to count as localised in both functionals, even when the forces that it exerts on the atoms were artificially increased. So the trapping energy is given as 0. A large polaron, wider than the cell, isn't ruled out."]}, "run_times": {"this_property": ["Our DFT code, r²SCAN single point (28 atoms, 12 k-points): 29 s on 4 vCPUs (Intel Xeon).", "Our DFT code, r²SCAN single point (28 atoms, 81 k-points): 12 s on 16 vCPUs (Intel Xeon).", "Our DFT code, r²SCAN single point with band energies (28 atoms, 12 k-points, bands at 45 k-points): 22 s on 16 vCPUs (Intel Xeon).", "Our DFT code, r²SCAN single point with band energies (28 atoms, 12 k-points, bands at 4 k-points): 40 s on 4 vCPUs (Intel Xeon).", "Our DFT code, r²SCAN DFPT Γ-point phonons, permittivity and Born charges with their ground state (28 atoms, 24 k-points, 160-point k-mesh for the field's response in a reduced basis): 34 min on 16 vCPUs (Intel Xeon).", "pydefect, finite-size charge corrections: 4 s on 4 vCPUs (AMD EPYC)."]}}